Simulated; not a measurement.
{"formula": "Bi2Se3", "space_group": "C2/m", "property": "Seebeck coefficient against doping and temperature", "of": {"carriers": "holes"}, "method": {"name": "Boltzmann equation at a constant relaxation time, on r²SCAN's bands with spin–orbit coupling and without rVV10", "program": "The DFT code and BoltzTraP2 26.3.1", "known_error": "In our tests on 18 doped crystals with gaps under 1 eV in r²SCAN, it missed 76 measured coefficients by 24 μV/K in the median, and nine in ten by under 100. Our checks add no k-points between the lines that a note describes, so a value can occasionally be off by several times what they show, above all where many bands cross near an edge, as in a supercell."}, "notes": ["The undoped values hang on the gap, and the coefficient above all on the assumption that electrons and holes have the same relaxation time. At 300 K they hold only for a perfect crystal, since a real one's defects can outnumber so few carriers.", "Each mass is that of one parabolic band with as many holes and the same conductivity or Seebeck coefficient. Those are of the holes alone, and count the undoped crystal's own among them.", "The values without an axis are for grains of all orientations side by side. In so low a symmetry the axes are the conductivity's principal ones, which are found anew at each doping and temperature.", "While one sign of carrier conducts, the coefficient depends on how the relaxation time changes with energy, and not on its length. The second set of values has scattering in proportion to the density of states, which in doped crystals missed measurements by more, nearly always falling short, and sometimes had the wrong sign.", "The highest power factor is sought among the dopings of 10¹⁷ to 10²¹ per cm³ that give the coefficient the carriers' own sign, and leave the Fermi level within 0.5 eV of the gap.", "Doping only moves the Fermi level in the static crystal's bands, which is crude at 10²¹ per cm³. Phonon drag and polarons are left out, and whether the crystal can be so doped or so heated isn't calculated.", "The remaining notes are on the crystal's structure and ground state.", "The ground state's two gaps alone don't show whether spin–orbit coupling has inverted the bands.", "Without spin–orbit coupling, the gap in r²SCAN+rVV10 of a compound of Pb, Bi or Po can be far wider than the real one, as it is in PbTe and Bi₂Te₃.", "With spin–orbit coupling a gap in r²SCAN+rVV10 is usually too narrow, unless the bands are inverted, so it needn't be nearer the real one than the gap without."], "caution": "Some of these results are doubtful; see the notes after them.", "structure": {"cell": {"a": 14.923, "b": 4.044, "c": 9.557, "beta": 93.8}, "sites": [["Bi", "4i", 0.0217, 0, 0.2916], ["Bi", "4i", 0.2331, 0, 0.6989], ["Se", "4i", 0.1705, 0, 0.1391], ["Se", "4i", 0.3597, 0, 0.5049], ["Se", "4i", 0.4323, 0, 0.1439]], "relaxed_in": "r²SCAN+rVV10", "starting_structure": "a calculated one from the Materials Cloud three-dimensional crystals database, as copied in the data set Massive Atomic Diversity"}, "values": {"net_doping_per_cm3": [1e+18, 1e+19, 1e+20, 1e+21], "seebeck_coefficient_microvolt_per_K": {"300 K": [564, 369, 190, 60], "600 K": [-32, 413, 276, 107], "900 K": [-98, 36, 300, 139]}, "seebeck_coefficient_with_scattering_by_density_of_states_microvolt_per_K": {"300 K": [469, 279, 122, 32], "600 K": [-341, 78, 203, 64], "900 K": [-237, -236, 108, 91]}, "seebeck_coefficient_by_axis_microvolt_per_K": {"best conducting": {"300 K": [542, 346, 161, 76], "600 K": [-130, 474, 314, 123], "900 K": [-126, 25, 334, 148]}, "second": {"300 K": [552, 357, 186, 44], "600 K": [-87, 372, 243, 93], "900 K": [-167, -51, 272, 138]}, "third": {"300 K": [636, 440, 246, 43], "600 K": [256, 379, 259, 83], "900 K": [112, 194, 272, 120]}}, "conductivity_over_relaxation_time_1e18_per_ohm_m_s": {"300 K": [0.037, 0.37, 3.5, 29], "600 K": [0.15, 0.34, 3.1, 27], "900 K": [1.0, 0.94, 2.9, 24]}, "conductivity_over_relaxation_time_by_axis_1e18_per_ohm_m_s": {"best conducting": {"300 K": [0.049, 0.48, 4.2, 46], "600 K": [0.19, 0.39, 3.9, 43], "900 K": [1.4, 1.2, 4.0, 39]}, "second": {"300 K": [0.042, 0.41, 3.7, 21], "600 K": [0.17, 0.35, 3.0, 20], "900 K": [1.2, 1.0, 2.5, 18]}, "third": {"300 K": [0.022, 0.22, 2.5, 20], "600 K": [0.098, 0.28, 2.5, 18], "900 K": [0.56, 0.63, 2.1, 16]}}, "undoped_seebeck_coefficient_microvolt_per_K": {"300 K": -345, "600 K": -169, "900 K": -111}, "undoped_seebeck_coefficient_with_scattering_by_density_of_states_microvolt_per_K": {"300 K": -643, "600 K": -343, "900 K": -236}, "undoped_seebeck_coefficient_by_axis_microvolt_per_K": {"best conducting": {"300 K": -547, "600 K": -246, "900 K": -138}, "second": {"300 K": -313, "600 K": -212, "900 K": -177}, "third": {"300 K": 42, "600 K": 118, "900 K": 98}}, "undoped_conductivity_over_relaxation_time_1e18_per_ohm_m_s": {"300 K": 0.0014, "600 K": 0.17, "900 K": 1.1}, "undoped_conductivity_over_relaxation_time_by_axis_1e18_per_ohm_m_s": {"best conducting": {"300 K": 0.0018, "600 K": 0.23, "900 K": 1.4}, "second": {"300 K": 0.0017, "600 K": 0.2, "900 K": 1.2}, "third": {"300 K": 0.00079, "600 K": 0.091, "900 K": 0.56}}, "undoped_carriers_of_each_sign_per_cm3": {"300 K": 9300000000000000.0, "600 K": 1.4e+18, "900 K": 9.9e+18}, "fermi_level_below_the_valence_band_top_eV": {"300 K": [-0.1, -0.04, 0.03, 0.18], "600 K": [-0.23, -0.14, -0.02, 0.16], "900 K": [-0.27, -0.24, -0.09, 0.13]}, "conductivity_mass_in_electron_masses": {"300 K": [0.75, 0.76, 0.81, 0.97], "600 K": [0.88, 0.88, 0.9, 1.0], "900 K": [1.0, 1.0, 1.0, 1.2]}, "seebeck_mass_in_electron_masses": {"300 K": [1.7, 1.8, 1.9, 2.1], "600 K": [1.9, 1.9, 2.0, 1.9], "900 K": [1.9, 1.9, 1.9, 1.8]}, "highest_power_factor_over_relaxation_time_1e10_W_per_m_K2_s": {"300 K": 14, "600 K": 34, "900 K": 49}, "doping_at_that_power_factor_per_cm3": {"300 K": 3e+20, "600 K": 5e+20, "900 K": 7e+20}, "seebeck_coefficient_at_that_power_factor_microvolt_per_K": {"300 K": 128, "600 K": 153, "900 K": 168}, "gap_of_these_bands_eV": 0.39}, "ground_state": {"method": "r²SCAN+rVV10", "program": "dft", "energy_above_hull_meV_per_atom": 62, "magnetic_order": "none"}, "notes_on_the_results": {"notes": ["The undoped crystal's own electrons and holes change the coefficient by 10 μV/K or more up to 10¹⁹ per cm³ at 600 K and up to 10²⁰ at 900 K, and the second set's often at heavier doping and lower temperature too. Those values, of which some even have their sign reversed, hang on the gap, and on giving electrons and holes the same relaxation time. r²SCAN usually makes a gap too narrow. HSE06 gives these bands a gap of 0.57 eV.", "The bands have a gap of 0.39 eV, against a gap of 0.63 eV without spin–orbit coupling.", "Within 0.3 eV of their top, the valence bands have maxima at a point near k = (0.48, 0, −0.08) (2 valleys), at a point near k = (0, 0.19, 0.5) (2 valleys, 0.06 eV lower) and at the zone-boundary point k = (1, 0, −0.5) (one valley, 0.27 eV lower). Here k is in the reciprocal axes of the conventional cell. Valleys with a barrier of under 15 meV between them count as one. Where two bands cross, the interpolation can make the crossing look like a valley.", "The sums count the calculated bands' states within 1.2 eV of the band edges, with BoltzTraP2's limit on the Fermi function's argument (fd._FD_XMAX) set to 60. For the second set, our script finds the mean squared velocity at each energy in bins of 0.005 meV, on up to eight randomly shifted k-meshes.", "BoltzTraP2 interpolated the bands from 1,601 k-points that symmetry leaves distinct, and misses further points near the edges by about 1 meV. The crystal's lattice planes lie up to 9.5 Å apart, so each k-point near a band edge was put on a line of 12 across the zone, at right angles to those planes. As a check, the sums were repeated with lines of half as many, and with a Fourier series that is smoother from one line to the next, each time with other random shifts. That changes the given tables of Seebeck coefficients and conductivities by 1% or less, with a coefficient's size taken as at least 86 μV/K and at most 500.", "The remaining notes are on the crystal's structure and ground state.", "The crystal lies 62 meV per atom above another structure of this formula, a measured one (COD 9011965) in space group R-3m."]}, "run_times": {"this_property": ["r²SCAN single point, 2 runs (10 atoms): 9 s (40 k-points) and 14 s (144 k-points) on 4 vCPUs (AMD EPYC).", "r²SCAN single point with band energies (10 atoms, 96 k-points, bands at 140 k-points): 14 s on 16 vCPUs (AMD EPYC).", "r²SCAN single point with band energies, 4 runs (10 atoms, 96 k-points): from 16 s (bands at 10 k-points) to 21 s (bands at 39 k-points) on 4 vCPUs (AMD EPYC), summing to 72 s.", "r²SCAN+SOC single point with band energies, 10 runs (10 atoms, 81 k-points): from 29 s (bands at 43 k-points) to 2.0 min (bands at 212 k-points) on 16 vCPUs, summing to 12 min.", "BoltzTraP2, band interpolation and Boltzmann transport, 3 runs (10 atoms, 9 bands): from 55 s (1,358 irreducible k-points) to 81 s (1,601 irreducible k-points) on 4 vCPUs (AMD EPYC), summing to 3.3 min.", "BoltzTraP2, band interpolation and search for valleys (10 atoms, 9 bands, 546 irreducible k-points): 12 s on 4 vCPUs (Intel Xeon).", "Together these used 3.5 vCPU-hours."]}}